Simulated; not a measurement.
{"formula": "Sr2Ag3ZnGa4", "space_group": "P-4m2", "property": "electric field gradients and quadrupole couplings", "method": {"name": "r²SCAN", "program": "dft", "known_error": "In our tests on 74 crystals, 83 quadrupole couplings of various elements lay typically 10% from the measured ones, and within 25% four times in five, though small ones can be far off."}, "notes": ["The gradients are for atoms at rest. Vzz is the tensor's principal value of largest size. A coupling is the size of eQVzz/h, for the isotope's tabulated quadrupole moment Q (Stone, IAEA, INDC(NDS)-0833, 2021). A site's number counts its element's sites in the structure's order."], "caution": "Some of these results are doubtful; see the notes after them.", "structure": {"cell": {"a": 4.442, "c": 10.884}, "sites": [["Sr", "2g", 0, 0.5, 0.2471], ["Ag", "1a", 0, 0, 0], ["Ag", "2g", 0, 0.5, 0.6341], ["Zn", "1b", 0.5, 0.5, 0], ["Ga", "1c", 0.5, 0.5, 0.5], ["Ga", "1d", 0, 0, 0.5], ["Ga", "2g", 0, 0.5, 0.8741]], "relaxed_in": "r²SCAN", "starting_structure": "a calculated one from the Alexandria database"}, "values": {"sites": {"Sr": {"Vzz_1e21_V_per_m2": 1.92, "asymmetry": 0.12, "isotope": "87Sr", "quadrupole_coupling_size_MHz": 14.2, "highest_NQR_line_MHz": 2.36}, "Ag1": {"Vzz_1e21_V_per_m2": 1.58, "asymmetry": 0.0}, "Ag2": {"Vzz_1e21_V_per_m2": -1.14, "asymmetry": 0.25}, "Zn": {"Vzz_1e21_V_per_m2": null}, "Ga1": {"Vzz_1e21_V_per_m2": -4.11, "asymmetry": 0.0, "Vzz_axis": "along c", "isotope": "69Ga", "quadrupole_coupling_size_MHz": 17.0, "highest_NQR_line_MHz": 8.51}, "Ga2": {"Vzz_1e21_V_per_m2": -4.22, "asymmetry": 0.0, "Vzz_axis": "along c", "isotope": "69Ga", "quadrupole_coupling_size_MHz": 17.4, "highest_NQR_line_MHz": 8.72}, "Ga3": {"Vzz_1e21_V_per_m2": -1.25, "asymmetry": 0.52, "Vzz_axis": "at right angles to c", "isotope": "69Ga", "quadrupole_coupling_size_MHz": 5.15, "highest_NQR_line_MHz": 2.69}}}, "ground_state": {"method": "r²SCAN", "program": "dft", "energy_above_hull_meV_per_atom": 51, "magnetic_order": "none"}, "notes_on_the_results": {"notes": ["In 10²¹ V/m², Vzz comes out as −0.37 (asymmetry 0.00) at Zn. That isn't given as a value, since it changes much with the k-points.", "At Ga3, a coarser mesh of k-points changes the gradient by 12%.", "By Löwdin's projections, Ga1's p orbital along the axis of Vzz holds 0.88 electrons, and the two across it 0.70 each on average; Ga2's p orbital along the axis of Vzz holds 0.88 electrons, and the two across it 0.71 each on average; Ga3's p orbital along the axis of Vzz holds 0.97 electrons, and the two across it 0.87 each on average. These counts move charge from anions to cations, so they compare only between sites with like neighbours, and to about 0.03 electron. In our tests an imbalance of under 0.2 electron followed the gradient poorly.", "At Sr, Ag1 and Ag2, a coarser mesh of k-points may change the gradient by up to a quarter, or by 0.04 × 10²¹ V/m² where it is small."]}, "run_times": {"this_property": ["r²SCAN single point with electric field gradients (10 atoms, 1,960 k-points): 32 s on 16 vCPUs (AMD EPYC).", "r²SCAN single point with electric field gradients (10 atoms, 800 k-points): 43 s on 4 vCPUs (AMD EPYC).", "r²SCAN single point (10 atoms, 384 k-points): 41 s on 4 vCPUs (AMD EPYC).", "Together these used 14 vCPU-minutes."]}}